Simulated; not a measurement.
{"formula": "BaHoFe4O7", "space_group": "P1", "property": "electric field gradients and quadrupole couplings", "method": {"name": "r²SCAN+U (U = 2.5 eV on Fe)", "program": "our DFT code", "known_error": "In our tests on 74 crystals, none a known magnet or with a U, 83 quadrupole couplings lay typically 10% from the measured ones, but small ones can be far off, and in four salts with nearly degenerate d orbitals Fe's Mössbauer splittings were mostly 1.6 to 3 times too large."}, "notes": ["The gradients are for atoms at rest. Vzz is the tensor's principal value of largest size. A coupling is the size of eQVzz/h, for the isotope's tabulated quadrupole moment Q (Stone, IAEA, INDC(NDS)-0833, 2021). A site's number counts its element's sites in the structure's order.", "The gradients are those of the magnetic state, whose order, uneven filling of the orbitals or slight distortion can give a site a gradient or an asymmetry that the structure's symmetry forbids. Where it makes a site's atoms differ, the largest is given. An NQR line leaves out the hyperfine field of that order, which would split it.", "Any hyperfine field from the 4f moments of Ho is left out.", "The remaining notes are on the crystal's structure and ground state.", "Ho is calculated as trivalent, with its 4f electrons held in the core, so their moment and levels are left out. Its PAW file is pslibrary's, regenerated with an added f projector that was set by agreement with VASP.", "In our tests on oxides, the gap in r²SCAN with a U missed measured ones by 0.5 eV on average, and was about as often too wide as too narrow.", "r²SCAN+U can choose the wrong magnetic order, or give one to a crystal that really has none.", "With a U, an order of the d orbitals can distort a crystal far more than it really does."], "caution": "Some of these results are doubtful; see the notes after them.", "structure": {"cell": {"a": 6.155, "b": 6.308, "c": 6.315, "alpha": 118.41, "beta": 118.27, "gamma": 91.66}, "sites": [["Ba", "1a", 0, 0, 0], ["Ho", "1a", 0.7381, 0.2415, 0.5003], ["Fe", "1a", 0.3498, 0.6381, 0.7592], ["Fe", "1a", 0.3797, 0.6104, 0.3001], ["Fe", "1a", 0.3857, 0.1307, 0.7508], ["Fe", "1a", 0.8723, 0.6403, 0.2528], ["O", "1a", 0.4196, 0.4151, 0.4699], ["O", "1a", 0.4662, 0.011, 0.0197], ["O", "1a", 0.4977, 0.5099, 0.0188], ["O", "1a", 0.5569, 0.9714, 0.5512], ["O", "1a", 0.959, 0.5595, 0.5286], ["O", "1a", 0.982, 0.4746, 0.9975], ["O", "1a", 0.9972, 0.999, 0.4343]], "relaxed_in": "r²SCAN+U (U = 2.5 eV on Fe)", "starting_structure": "a calculated one from the Materials Project"}, "values": {"sites": {"Ba": {"Vzz_1e21_V_per_m2": -8.8, "asymmetry": 0.64, "isotope": "137Ba", "quadrupole_coupling_size_MHz": 50.2, "highest_NQR_line_MHz": 26.8}, "Ho": {"Vzz_1e21_V_per_m2": null}, "Fe1": {"Vzz_1e21_V_per_m2": -12.0, "asymmetry": 0.61}, "Fe2": {"Vzz_1e21_V_per_m2": 12.1, "asymmetry": 0.1}, "Fe3": {"Vzz_1e21_V_per_m2": 14.6, "asymmetry": 0.95}, "Fe4": {"Vzz_1e21_V_per_m2": 2.95, "asymmetry": 0.63}, "O1": {"Vzz_1e21_V_per_m2": -2.53, "asymmetry": 0.31, "Vzz_axis": "at 87° to its shortest bond (to Fe)", "isotope": "17O", "quadrupole_coupling_size_MHz": 1.57, "highest_NQR_line_MHz": 0.462}, "O2": {"Vzz_1e21_V_per_m2": 2.25, "asymmetry": 0.8, "Vzz_axis": "at 41° to its shortest bond (to Fe)", "isotope": "17O", "quadrupole_coupling_size_MHz": 1.39, "highest_NQR_line_MHz": 0.381}, "O3": {"Vzz_1e21_V_per_m2": 1.0, "asymmetry": 0.77, "Vzz_axis": "at 25° to its shortest bond (to Fe)", "isotope": "17O", "quadrupole_coupling_size_MHz": 0.616, "highest_NQR_line_MHz": 0.169}, "O4": {"Vzz_1e21_V_per_m2": -2.18, "asymmetry": 0.76, "Vzz_axis": "at 83° to its shortest bond (to Fe)", "isotope": "17O", "quadrupole_coupling_size_MHz": 1.35, "highest_NQR_line_MHz": 0.372}, "O5": {"Vzz_1e21_V_per_m2": -2.1, "asymmetry": 0.98, "isotope": "17O", "quadrupole_coupling_size_MHz": 1.3, "highest_NQR_line_MHz": 0.345}, "O6": {"Vzz_1e21_V_per_m2": 1.75, "asymmetry": 0.64, "Vzz_axis": "at 25° to its shortest bond (to Fe)", "isotope": "17O", "quadrupole_coupling_size_MHz": 1.09, "highest_NQR_line_MHz": 0.305}, "O7": {"Vzz_1e21_V_per_m2": 2.87, "asymmetry": 0.81, "Vzz_axis": "at 32° to its shortest bond (to Fe)", "isotope": "17O", "quadrupole_coupling_size_MHz": 1.78, "highest_NQR_line_MHz": 0.484}}}, "ground_state": {"method": "r²SCAN+U", "program": "our DFT code", "energy_above_hull_meV_per_atom": 47, "magnetic_order_without_4f_moments": "ferrimagnetic", "kind_of_order_is_decided_in_this_method": false}, "notes_on_the_results": {"notes": ["In 10²¹ V/m², Vzz comes out as +3.04 (asymmetry 0.85) at Ho. That isn't given as a value, since the 4f electrons are frozen as a round shell, which leaves out their own gradient.", "By Löwdin's projections, O1's p orbital along the axis of Vzz holds 1.74 electrons, and the two across it 1.70 each on average; O2's p orbital along the axis of Vzz holds 1.71 electrons, and the two across it 1.73 each on average; O7's p orbital along the axis of Vzz holds 1.69 electrons, and the two across it 1.73 each on average. These counts move charge from anions to cations, so they compare only between sites with like neighbours, and to about 0.03 electron. In our tests an imbalance of under 0.2 electron followed the gradient poorly.", "Where the asymmetry is near 1, Vzz's sign and axis say little.", "The remaining notes are on the crystal's structure and ground state.", "The crystal's relaxation began in space group I-4 with 13 atoms in the primitive cell, and didn't keep that symmetry.", "Another structure of this formula, one from the Materials Project in space group P2_1, lies 6 meV per atom below the crystal.", "The lowest calculated mixture of competing phases rests on the fitted energy of Fe, with which that metal's compounds are usually off by 0.1 eV for each of its atoms, and seldom by over 0.3. Alloys and other metal-rich compounds of Fe are left out in r²SCAN+U, and one of them might lower the mixture.", "The magnetic order is undecided, since the lowest states are too close to rank with confidence.", "The electrons with a U may settle in several states, and this is the lowest that a search found in this cell."]}, "run_times": {"this_property": ["Our DFT code, r²SCAN+U single point with electric field gradients (26 atoms, 108 k-points, spin-polarised): 3.4 min on 16 vCPUs (AMD EPYC).", "Our DFT code, r²SCAN+U single point (26 atoms, 108 k-points, spin-polarised): 4.3 min on 16 vCPUs (AMD EPYC).", "Together these used 2.0 vCPU-hours."]}}